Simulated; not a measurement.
{"formula": "VCrAlC", "space_group": "P6_3mc", "property": "electric field gradients and quadrupole couplings", "method": {"name": "r²SCAN", "program": "dft", "known_error": "In our tests on 74 crystals, none a known magnet or with a U, 83 quadrupole couplings lay typically 10% from the measured ones, but small ones can be far off, and in four salts with nearly degenerate d orbitals Fe's Mössbauer splittings were mostly 1.6 to 3 times too large."}, "notes": ["The gradients are for atoms at rest. Vzz is the tensor's principal value of largest size. A coupling is the size of eQVzz/h, for the isotope's tabulated quadrupole moment Q (Stone, IAEA, INDC(NDS)-0833, 2021).", "The gradients are those of the magnetic state, whose order, uneven filling of the orbitals or slight distortion can give a site a gradient or an asymmetry that the structure's symmetry forbids. Where it makes a site's atoms differ, the largest is given. An NQR line leaves out the hyperfine field of that order, which would split it.", "The remaining notes are on the crystal's structure and ground state.", "r²SCAN puts the magnetic metals Cr, Fe and Co too low in energy beside many of their compounds, so one that has been made can seem unstable, most of all where that element is among its competing phases.", "r²SCAN can give a metal moments that are too large, or that the real one lacks, and can choose the wrong order."], "caution": "Some of these results are doubtful; see the notes after them.", "values": {"sites": {"V": {"Vzz_1e21_V_per_m2": 1.01, "asymmetry": 0.91, "isotope": "51V", "quadrupole_coupling_size_MHz": 1.27, "highest_NQR_line_MHz": 0.247}, "Cr": {"Vzz_1e21_V_per_m2": -0.85, "asymmetry": 0.71, "isotope": "53Cr", "quadrupole_coupling_size_MHz": 3.07, "highest_NQR_line_MHz": 1.66}, "Al": {"Vzz_1e21_V_per_m2": -3.37, "asymmetry": 0.07, "Vzz_axis": "along c", "isotope": "27Al", "quadrupole_coupling_size_MHz": 11.9, "highest_NQR_line_MHz": 3.58}, "C": {"Vzz_1e21_V_per_m2": 0.29, "asymmetry": 0.89}}}, "structure": {"cell": {"a": 2.877, "c": 13.017}, "sites": [["V", "2b", "1/3", "2/3", 0], ["Cr", "2b", "1/3", "2/3", 0.33], ["Al", "2b", "1/3", "2/3", 0.6659], ["C", "2a", 0, 0, 0.4133]], "relaxed_in": "r²SCAN", "starting_structure": "a calculated one from the Open Quantum Materials Database"}, "ground_state": {"method": "r²SCAN", "program": "dft", "energy_above_hull_meV_per_atom": 74, "magnetic_order": "antiferromagnetic"}, "notes_on_the_results": {"notes": ["Among the atoms of Al, Vzz lies along 4 different directions.", "By Löwdin's projections, Al's p orbital along the axis of Vzz holds 0.97 electrons, and the two across it 0.69 each on average. These counts move charge from anions to cations, so they compare only between sites with like neighbours, and to about 0.03 electron. In our tests such counts followed large changes of a gradient, but not always those of about 10%.", "At V, Cr and C, a coarser mesh of k-points may change the gradient by up to a quarter, or by 0.04 × 10²¹ V/m² where it is small.", "Where the asymmetry is near 1, Vzz's sign and axis say little.", "The remaining notes are on the crystal's structure and ground state.", "A non-collinear magnetic order, of which none was calculated, is likely to be lower.", "In its magnetic order, a distortion strains the crystal by up to 0.2% and shifts atoms by up to 0.01 Å, which is averaged out in the structure that is given."]}, "run_times": {"this_property": ["r²SCAN single point with electric field gradients, 2 runs (32 atoms, spin-polarised): 84 s (168 k-points) and 3.5 min (288 k-points) on 16 vCPUs (AMD EPYC).", "r²SCAN single point (32 atoms, 400 k-points, spin-polarised): 6.0 min on 16 vCPUs (AMD EPYC).", "Together these used 2.9 vCPU-hours."]}}